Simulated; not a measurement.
{"formula": "HfP2O7", "space_group": "Pnnm", "property": "orbital make-up of the electronic states", "method": {"name": "r²SCAN, with Löwdin's projections of the states", "program": "our DFT code", "known_error": "In our tests on 61 crystals, our DFT code and VASP agreed within 0.05 eV on a centre and 1 point on a share nine times in ten, but another choice of orbitals often changes a share by 10 to 60% of itself, and typically moves a centre by 0.1 eV, or by 0.3 for an early metal's d and 0.7 for a metal's p."}, "notes": ["Our DFT code projects the states on free atoms' orbitals, made orthogonal by Löwdin's method, and our own script averages over energy, so counts and shares are approximate.", "A shell's centre is the mean energy of the middle 80% of its filled states, over all its element's atoms, and its marks are the means around their 10% and 90% points. Its count includes its share of the bonds, so a formally empty shell has one too.", "What a shell has below the lowest energy that is counted, as in the 2s bands of N, O and F, is left out, so its count can be short.", "Energies are from the valence-band top, and states are counted down to −12 eV. A shell may have gaps between its marks, so its centre is a mean and needn't be a level. Weight in a distant band can pull a mark far out, and the centre too.", "The shares of the highest filled and the lowest empty state are means over any states that are degenerate with them. Those within 0.3 eV can differ, since a flatter band nearby can outweigh that state.", "The rest of the states lies in shells that aren't named, such as most elements' outer s, or in no orbital, as between the atoms. Most metals' empty p shells aren't projected on, so their neighbours' counts and shares take in part of that weight.", "These states are calculated without spin–orbit coupling, which would split Hf 5d.", "The remaining notes are on the crystal's structure and ground state.", "The gap in r²SCAN is typically 20 to 30% too narrow, by our tests."], "caution": "The crystal's structure or ground state is in some doubt; see the notes after the results.", "values": {"filled_shells": {"Hf 5d": {"electrons_per_atom": 1.7, "centre_eV": -4.14, "lower_mark_eV": -7.3, "upper_mark_eV": -1.5}, "P 3p": {"electrons_per_atom": 1.0, "centre_eV": -5.5, "lower_mark_eV": -9.7, "upper_mark_eV": -2.3}, "O 2p": {"electrons_per_atom": 5.0, "centre_eV": -2.94, "lower_mark_eV": -7.0, "upper_mark_eV": -0.5}}, "shares_within_0.3_eV_of_the_valence_band_top_percent": {"O 2p": 99, "the rest": 1}, "shares_within_0.3_eV_of_the_conduction_band_bottom_percent": {"Hf 5d": 71, "P 3p": 16, "O 2p": 5, "the rest": 8}, "shares_of_the_highest_filled_state_percent": {"O 2p": 99, "the rest": 1}, "shares_of_the_lowest_empty_state_percent": {"Hf 5d": 70, "P 3p": 19, "O 2p": 2, "the rest": 9}}, "structure": {"cell": {"a": 6.773, "b": 8.443, "c": 5.412}, "sites": [["Hf", "2a", 0, 0, 0], ["P", "4g", 0.1895, 0.3927, 0], ["O", "2c", 0, 0.5, 0], ["O", "4g", 0.1194, 0.223, 0], ["O", "8h", 0.1971, 0.9326, 0.268]], "relaxed_in": "r²SCAN", "starting_structure": "a guess, made by putting other elements into another crystal's structure, and relaxing or resizing it with learned potentials"}, "ground_state": {"method": "r²SCAN", "program": "our DFT code", "energy_above_hull_meV_per_atom": 20, "magnetic_order": "none"}, "notes_on_the_results": {"notes": ["The remaining notes are on the crystal's structure and ground state.", "The crystal lies 20 meV per atom above another structure of this formula, one from the Materials Project in space group P2_1/c."]}, "run_times": {"this_property": ["Our DFT code, r²SCAN single point with density of states (20 atoms, 60 k-points, 560-point k-mesh for the density of states): 26 s on 16 vCPUs (AMD EPYC)."]}}